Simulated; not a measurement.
{"property": "core-level binding energies and their shifts (XPS)", "surface": "α-cristobalite SiO₂(101) with 4.9 single silanols per nm²", "species": "CF2 (difluorocarbene), after a reaction on the surface. It has become CHF2O (with OH from the slab, bonded to the surface's Si). Within the slab 1 Si–O bond opened.", "structure_from": "r²SCAN+rVV10 in our DFT code relaxed it, after a search with a learned potential. That search was for the whole adsorbate and met this product on the way, so other products may lie lower, and the barrier to it wasn't calculated. In that functional it lies at -1.65 eV from the clean slab and the free adsorbate.", "series": ["Core levels of the products of the adsorption of CFx on α-cristobalite SiO₂(101) with 4.9 single silanols per nm², changing the number of F", "Core levels of the products of the adsorption of CF2 on hydroxylated crystalline oxides, changing the oxide", "Core levels of the products of the adsorption of CF2 on hydroxylated SiO₂, changing its form and face", "Core levels of the products of the adsorption of CF2 on the metals, nitrides and oxides that meet in selective deposition, changing the surface", "Core levels of the products of the adsorption of CF2 on α-cristobalite SiO₂(101), changing how the surface is ended"], "slab": "The slab was cut from the bulk crystal, with two sheets of tetrahedra. Its lowest layers are held at the bulk's places, and their cut bonds are capped with H. Its top was annealed with the learned potential PET-MAD-S 1.6, and r²SCAN+rVV10 then chose among several forms. Here its cell has 64 O, 32 Si, 16 H, C and 2 F in all, on 1.63 nm², which makes 0.61 of the added species per nm².", "definition": "A binding energy is the energy that takes one electron out of that atom's core shell, with the other electrons relaxed and the nuclei held, as in the main line of an X-ray photoelectron spectrum (XPS). It counts from the clean face's vacuum level, with the substrate's own lines held where they are on the clean face, as spectra are aligned in practice. A measured spectrum counts from the sample's Fermi level, and so lies several eV lower, so it's the distances between the lines here, the substrate's included, that compare with one. A shift is this line less the other, so that a positive one is a higher binding energy. Its initial-state part is the change in the depth of the shell's Kohn–Sham level without a hole, and its final-state part is the rest, which is negative where the hole is better screened. Satellites, multiplets and vibrations are left out.", "method": "Plane-wave PAW DFT in VASP 6.6.1, in r²SCAN, HSE06 and PBEsol, all on that one structure, with a cutoff of 450 eV, real-space projectors, Gaussian smearing of 0.05 eV, the Γ point, and the Coulomb kernel cut off across the vacuum. The PAW files are O, Si_GW, H, C and F. Each energy is the difference of two self-consistent total energies, with and without the hole (ΔSCF). The hole is spherical and has no spin, and the rest of the core is frozen. The runs have no spin. The electron leaves the slab. Our own classical correction turns the thin slab, with a hole in every cell, into a thick solid with one hole. It treats the hole as a charge in a layered dielectric (after Komsa and Pasquarello, Phys. Rev. Lett. 110, 095505, 2013), whose permittivity is the slab's own answer to a field in r²SCAN. With a hole the bands' fillings are held, with few or no empty bands, so VASP's warnings of too few bands and of their order are expected. The energy is minimised until a step gains under 3 meV, or for at most 16 steps (twice, if those still gain over 30), in PBEsol from the ground state's orbitals, and then in each other functional from the last one's. That aims at the state which grows out of the ground state, though where the hole pulls an empty level down, electrons can drift into it. Charges are Bader's, from critic2, and count the hole's own. They're only a rough guide to a shift, since a hole makes its atom's basin swell, and the border between two atoms of one element moves easily. So a species' gain of Bader electrons overstates what the hole draws from the slab, most of all where its atom is bonded to the surface. A bond here is a distance within about 0.4 Å of the sum of two covalent radii.", "scale": "The calculation gives only differences, so each functional is made to match one measured line of each element, which no shift depends on: C 1s at 290.84 eV in CH4 gas (as given by Wang and Chong, 2025); F 1s at 694.31 eV in HF gas (as given by Beach, 1985); Si 2p3/2 at 107.1 eV in SiH4 gas (our estimate from the 107.3 eV that Ozaki et al., 2016 give for Si 2p, which we take for the doublet's centre); O 1s at 539.9 eV in H2O gas (as given by Ozaki et al., 2016).", "known_errors": "Our lab check was on OH, water and small molecules on oxides, half of them on TiO₂. r²SCAN missed 14 measured shifts between two lines of one element in one sample by 0.30 eV on average, or 11% of their mean size (HSE06 by 0.31 eV and PBEsol by 0.29 eV), and by 1.1 at most, and had the right sign in 14 of the 14 of 0.2 eV or more. It missed 4 distances between lines of unlike elements by 0.34 eV on average, or 0.16% (HSE06 by 0.26 eV and PBEsol by 0.53 eV), and by 0.5 at most. That met our own marks. It had no case like this one, with such a species on this sort of substrate, so these values' errors may be larger. On the molecules by which we chose the PAW files, r²SCAN's shifts differed on average from those of all-electron PySCF, whose whole core relaxes, by 0.05 eV for C (1%; 10 molecules; 0.03 eV in the final-state part alone), 0.03 eV for F (3%; 8 molecules; 0.01 eV in the final-state part alone), 0.18 eV for Si (7%; 6 molecules; 0.11 eV in the final-state part alone) and 0.03 eV for O (2%; 8 molecules; 0.05 eV in the final-state part alone). In tests on a few insulators and semiconductors, a line moved by 0.03 eV on average and 0.16 at most with the holes twice as far apart, at the same coverage (21 holes, in PBEsol); by 0.03 eV on average and 0.10 at most with a thicker slab (9 holes, in PBEsol); by 0.01 eV on average and 0.08 at most with a finer k-mesh (15 holes, in PBEsol); by 0.03 eV on average and 0.13 at most with a cutoff of 600 eV and exact projectors (9 holes, in r²SCAN). Between our thin slabs of one compound, the distance of the substrate's own lines from each other varies by up to about 0.4 eV (0.7 in SrTiO₃). No shift of a surface species from a free molecule was checked against measurements, and such a one also has the error of the face's vacuum level. The lines are for this coverage, and include the field of the species in the other cells. In three PBEsol tests outside metals, a quarter of the coverage moved a line by 0.14 to 0.37 eV, or 14 to 27% of the species' change to the vacuum level. A line also depends on its structure: bonds 0.02 Å shorter moved one molecule's Hf 4f by 0.22 eV.", "substrate": {"about": "Its own lines are of a hole on one atom near the clean slab's middle, which is only 4 Å under its outermost atoms, moved by their initial-state shifts to the mean of that element's atoms there.", "binding_energy_eV": {"Si 2p3/2": {"r²SCAN": 108.64, "HSE06": 108.69, "PBEsol": 108.4}, "O 1s": {"r²SCAN": 537.97, "HSE06": 537.95, "PBEsol": 537.94}}, "electronic_permittivity_in_the_slab's_middle_in_r²SCAN": 2.2, "change_of_the_vacuum_level_from_the_clean_face's_in_r²SCAN_eV": 0.25}, "lines": [{"line": "C 1s", "atom": "C1", "which_is": "C in CF2, bonded to 2 F, and to O and Si of the surface", "atoms_like_it_with_itself": 1, "bond_lengths_ang": {"F": [1.37, 1.37], "surface O": [1.38], "surface Si": [1.91]}, "height_over_the_clean_face's_outermost_heavy_atom_ang": 0.4, "binding_energy_eV": {"r²SCAN": 296.0, "HSE06": 296.23, "PBEsol": 295.9}, "shifts": [{"from": "free CF2's C bonded to 2 F", "eV": {"r²SCAN": -2.2, "HSE06": -2.34, "PBEsol": -2.21}, "initial-state_part_in_r²SCAN_eV": 0.12, "final-state_part_in_r²SCAN_eV": -2.32}], "in_r²SCAN": {"bader_charge_without_and_with_the_hole_e": [1.16, 0.52], "species'_gain_of_bader_electrons_with_the_hole": 0.79, "correction_for_the_hole's_images_already_included_eV": 2.08}}, {"line": "F 1s", "atom": "F2", "which_is": "F in CF2, bonded to C", "atoms_like_it_with_itself": 2, "bond_lengths_ang": {"C": [1.37]}, "height_over_the_clean_face's_outermost_heavy_atom_ang": 0.9, "binding_energy_eV": {"r²SCAN": 692.45, "HSE06": 692.46, "PBEsol": 692.44}, "shifts": [{"from": "free CF2's F bonded to C", "eV": {"r²SCAN": -3.04, "HSE06": -3.0, "PBEsol": -3.09}, "initial-state_part_in_r²SCAN_eV": -1.71, "final-state_part_in_r²SCAN_eV": -1.33}], "in_r²SCAN": {"bader_charge_without_and_with_the_hole_e": [-0.67, 0.06], "species'_gain_of_bader_electrons_with_the_hole": 0.27, "range_of_the_like_atoms'_initial-state_shifts_from_this_one_eV": [0.0, 0.06], "correction_for_the_hole's_images_already_included_eV": 2.11}}, {"line": "Si 2p3/2", "atom": "Si3", "which_is": "surface Si bonded to 3 O, and to C of the species", "atoms_like_it_with_itself": 1, "bond_lengths_ang": {"O": [1.61, 1.62, 1.62], "species C": [1.91]}, "height_over_the_clean_face's_outermost_heavy_atom_ang": -1.4, "binding_energy_eV": {"r²SCAN": 108.31, "HSE06": 108.4, "PBEsol": 108.1}, "shifts": [{"from": "the substrate's own line", "eV": {"r²SCAN": -0.33, "HSE06": -0.29, "PBEsol": -0.3}, "initial-state_part_in_r²SCAN_eV": -0.19, "final-state_part_in_r²SCAN_eV": -0.14}], "in_r²SCAN": {"bader_charge_without_and_with_the_hole_e": [3.13, 3.03], "correction_for_the_hole's_images_already_included_eV": 1.94}}, {"line": "O 1s", "atom": "O4", "which_is": "surface O bonded to H, and to C of the species", "atoms_like_it_with_itself": 1, "bond_lengths_ang": {"H": [0.98], "species C": [1.38]}, "hydrogen_bonds": ["accepted from O, 1.87 Å from the H", "donated to O, 1.80 Å from the H"], "height_over_the_clean_face's_outermost_heavy_atom_ang": 0.5, "binding_energy_eV": {"r²SCAN": 539.04, "HSE06": 539.07, "PBEsol": 539.03}, "shifts": [{"from": "the substrate's own line", "eV": {"r²SCAN": 1.07, "HSE06": 1.12, "PBEsol": 1.09}, "initial-state_part_in_r²SCAN_eV": 0.66, "final-state_part_in_r²SCAN_eV": 0.41}], "in_r²SCAN": {"bader_charge_without_and_with_the_hole_e": [-1.27, -0.76], "correction_for_the_hole's_images_already_included_eV": 2.08}}], "agreement_of_the_functionals": {"shifts_whose_sign_they_agree_on": 4, "shifts_whose_sign_they_disagree_on": 0, "their_mean_span": "0.08 eV, or 5% of the shifts' mean size"}, "clean_face's_top_atoms'_binding_energies_in_r²SCAN_eV": ["O bonded to H and Si, 0.3 Å deep: 538.52", "Si bonded to 4 O, 1.4 Å deep: 108.74", "O bonded to 2 Si, 1.3 Å deep: 538.13", "Si bonded to 4 O, 1.8 Å deep: 108.64", "O bonded to 2 Si, 1.9 Å deep: 538.04", "Si bonded to 4 O, 2.3 Å deep: 108.73", "O bonded to 2 Si, 2.9 Å deep: 537.98", "Si bonded to 4 O, 2.9 Å deep: 108.63"], "structure": {"about": "In Å, with z along the outward normal. The atoms with lines are numbered, and the rest of the species and the slab's nearest atoms follow.", "cell_ang": [[12.857, 0.0, 0.0], [-2.052, 12.692, 0.0], [0.0, 0.0, 20.0]], "atoms": ["C1 0.00 0.00 0.00", "F2 1.19 -0.47 0.49", "Si3 0.23 0.75 -1.74", "O4 -0.94 -1.00 0.10", "F -0.42 0.98 0.85", "H -0.55 -1.85 -0.21", "O 1.48 1.76 -1.70", "O 0.41 -0.44 -2.82", "O -1.14 1.53 -2.09", "H -2.72 -0.52 -0.19", "O 0.26 -3.39 -0.68", "O -3.53 -0.26 -0.67", "H 1.15 -3.34 -0.31", "Si -2.30 1.52 -3.22", "Si 1.44 -1.63 -3.23", "Si 2.55 2.53 -2.64", "O 2.61 -1.60 -2.13", "O -2.79 -2.31 -2.21", "O 2.04 2.30 -4.16", "H -3.45 2.37 -0.08", "Si -3.65 -0.94 -2.14"]}, "run_times": ["the ground state of a slab in VASP, in PBEsol and then r²SCAN and then HSE06, with its answer to a field (115 atoms): 811 s on 16 vCPUs (AMD EPYC).", "a core hole of a slab in VASP, in PBEsol and then r²SCAN and then HSE06, 4 runs (115 atoms): 537 to 780 s each on 16 vCPUs (AMD EPYC, Intel Xeon)."]}